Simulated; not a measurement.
{"film": "amorphous In–Ga–Zn oxide (In:Ga:Zn = 1:4:1)", "defect": "one H in an oxygen vacancy", "method": "Plane-wave PAW DFT in VASP 6.6.1, with the potentials In_d, Ga_d_GW, Zn, O and H, at 450 eV, in a periodic amorphous cell of about 72 metal atoms, made self-consistent at the one k-point (¼, ¼, ¼). Each run begins with a rough one in PBEsol, which in a charged cell gives a BRMIX warning, as it starts from neutral atoms. Every run is a single point at a structure that r²SCAN relaxed in our DFT code, in a cell that a learned potential had quenched. A defect's structure is a minimum from a search about one site. It needn't be the lowest there, nor its charge the stable one. The cell has one defect for about 100 O, and a uniform background cancels any charge. Its O are matched to the perfect film's by the least movement, which also names any vacant site, and a distance from the defect is from the nearest of that site and its H. r²SCAN and LAK are meta-GGAs, and HSE06 is a screened hybrid. A hyperfine coupling, as ESR or ENDOR sees it, is between the cell's one unpaired electron and a nucleus, with the atoms at rest, scalar relativity and no spin–orbit coupling. It has an isotropic (Fermi contact) part and a dipolar one, and its principal values include both. The core's polarisation is included for O, and left out for the metals. The nuclear g-factors are 5.586 for ¹H, −0.758 for ¹⁷O, 1.231 for ¹¹⁵In, 1.344 for ⁶⁹Ga and 0.350 for ⁶⁷Zn, from PySCF's table. An atom's spin is that within its own sphere, so the atoms' spins add up to less than one, and H's small sphere holds only about 37% of a neutral H atom's. The spread is the share of the atoms over which the spin lies, by the participation ratio of their spins' sizes. The pattern's standard deviation is that in field of all the ESR lines together, resolved splittings included, from the couplings of all the cell's In, Ga and H, taken as those isotopes, over all directions, at a g of 2 and in a much greater field. It isn't one line's width, and where one nucleus gives most of it, ESR may see separate lines. In, Ga and Zn count as bonded to O within 2.65, 2.35 and 2.5 Å, and to H within 2.45, 2.2 and 2.25, and H to O within 1.3.", "film's_making": "The film is modelled by 8 cubic, periodic and stoichiometric cells of 174 atoms, with no surface and no hydrogen of their own. A learned potential cooled each from a melt, at 10 K/ps from 1,900 to 700 K, at no pressure. r²SCAN relaxed the cells to zero pressure, though a cube keeps a shear stress of about 1 GPa, and aged them: it put a vacancy (neutral, and +2) or a proton at each O, or a hydride beside each metal atom, relaxed, undid that and relaxed again, and kept any form that was over 0.04 eV lower with no O–O or metal–metal bond. A wider search can still find lower ones. A sputtered or ALD film isn't made so, and its structure may differ.", "known_errors": "Such a form is almost never the stable one, and many sites have none. Of about 2,100, 99% lay over the mean of the two neighbouring charges in HSE06, and a neutral H atom by 1.7 to 3.2 eV. In eight small radicals in r²SCAN, each element's largest principal values were on average within 3% of those of PySCF with all electrons. In another, whose spin lies in a p orbital of O, r²SCAN's isotropic part there was 50% too large, and HSE06's 4%. At a Zn with spin in its d shell, the core's term that is left out can exceed the isotropic coupling. In six defects' cells in r²SCAN, four k-points moved the largest isotropic coupling by at most 3%, though in three the gap closed, so a larger cell, which wasn't tried, might not hold the electron so. LAK's and HSE06's values are at r²SCAN's structure, and would differ at their own. No second code has repeated a film.", "lab_check": "Against the largest principal values at ten nuclei, of interstitial Zn in ZnSe, H in CaF₂, muonium in MgO and the radicals ZnH, GaO and InO, HSE06's median miss was 5%, with eight within 30%, which passes our bars of 15% and three quarters. r²SCAN's was 5%, and LAK's 6%. But the only Ga and In among them, in GaO and InO, were 46 and 68% too small in HSE06, 30 and 44% in r²SCAN, and 10 and 12% in LAK. We found no measured coupling of a vacancy, or in a film.", "series": "Hyperfine couplings: single H atoms in oxygen vacancies in amorphous In–Ga–Zn oxide (In:Ga:Zn = 1:4:1)", "cell": {"name": "cell 7, site 89, from a later search", "atoms_with_no_defect": "In12 Ga48 Zn12 O102", "side_Å": 12.89, "film's_density_g/cm³": 5.53}, "charge": "0", "hydrogen_is": "H on metal", "metals_about_the_vacant_site_in_the_perfect_film": "Ga2", "atoms_within_4_Å_of_the_defect_or_described_below,_by_their_numbers_in_this_cell,_xyz_in_Å": "the vacant site: -0.19 -0.82 0.59; H 173: 0.00 0.00 0.00; Ga 30: -1.07 0.31 1.44; Ga 57: 1.10 0.46 -1.41; Ga 25: -0.21 -2.50 1.78; O 135: 0.44 -1.10 -2.36; O 131: 1.61 -1.83 2.32; O 142: 1.87 1.88 -0.49; O 110: -1.70 2.01 0.75; Zn 61: 0.38 -2.74 -1.32; O 96: -2.91 -0.40 0.85; O 105: 0.39 1.07 2.57; O 112: -0.32 1.53 -2.40; O 117: 2.71 -0.92 -0.60; O 149: -2.04 -3.00 1.20; O 86: 0.32 -3.74 0.36; Zn 70: -2.85 -1.81 -0.61; Ga 54: 2.91 -1.06 1.18; In 2: 1.67 2.29 1.45; O 146: -2.57 -0.24 -1.87; Ga 33: -1.25 0.08 -3.10; O 103: -2.00 0.17 3.24; O 91: -1.66 -3.16 -1.48; O 75: -0.91 -2.74 3.56; In 7: -3.38 1.28 -0.38; O 80: 3.01 0.60 2.11; O 123: 2.56 0.63 -2.67; Ga 31: -1.53 -4.37 -0.03; In 3: 1.91 0.04 3.83; Ga 51: -1.34 -1.16 4.36; Ga 42: 2.18 -3.17 3.69", "about_this_form": ["A wider search in r²SCAN has since found a lower form at this site and charge.", "In r²SCAN this form's highest filled level lies over the conduction edge or within 0.3 eV of it, so in a larger cell the band may take its electrons."], "electrons": "one more than O²⁻, OH⁻, H⁻ and H₂ need", "spin's_spread": {"r²SCAN": 0.053, "LAK": 0.052, "HSE06": 0.048}, "atom_with_the_most_spin_in_its_sphere": {"r²SCAN": "Ga 25", "LAK": "Ga 25", "HSE06": "Ga 25"}, "nuclei,_which_are_any_H_and_the_atoms_with_the_most_spin_or_contact_density": [{"nucleus": "¹H of atom 173", "neighbours_(and_how_many_O_each_metal_has)": "Ga at 1.82 Å (4 O), Ga at 1.85 Å (5 O); nearest O at 2.64 and 2.69 Å", "spin_in_s,_p_and_d": {"r²SCAN": "0.035 0.002 0.000", "LAK": "0.031 0.002 0.000", "HSE06": "0.032 0.002 0.000"}, "isotropic_coupling_MHz": {"r²SCAN": 138, "LAK": 123, "HSE06": 124}, "principal_values_MHz": {"r²SCAN": [131, 132, 151], "LAK": [116, 116, 137], "HSE06": [116, 117, 137]}}, {"nucleus": "⁶⁹Ga of atom 25", "neighbours": "O at 1.92, 1.96, 1.98 and 2.01 Å; nearest metal Ga at 2.91 Å", "from_the_defect_Å": 2.07, "in_the_perfect_film": "O at 1.88, 1.92, 1.93, 2.01 and 2.02 Å; nearest metal Ga at 2.92 Å", "moved_from_there_Å": 0.2, "spin_in_s,_p_and_d": {"r²SCAN": "0.077 0.074 0.013", "LAK": "0.079 0.076 0.012", "HSE06": "0.079 0.076 0.014"}, "isotropic_coupling_MHz": {"r²SCAN": 1523, "LAK": 1554, "HSE06": 1528}, "principal_values_MHz": {"r²SCAN": [1471, 1473, 1624], "LAK": [1498, 1499, 1666], "HSE06": [1475, 1476, 1633]}}, {"nucleus": "⁶⁹Ga of atom 30", "neighbours": "O at 1.93, 1.99, 2.03 and 2.05 Å; H at 1.82 Å; nearest metal Ga at 2.97 Å", "from_the_defect_Å": 1.67, "in_the_perfect_film": "O at 1.85, 1.88, 1.95, 2.03 and 2.06 Å; nearest metal Ga at 3.00 Å", "moved_from_there_Å": 0.18, "spin_in_s,_p_and_d": {"r²SCAN": "0.042 0.039 0.012", "LAK": "0.042 0.039 0.012", "HSE06": "0.044 0.042 0.013"}, "isotropic_coupling_MHz": {"r²SCAN": 827, "LAK": 817, "HSE06": 851}, "principal_values_MHz": {"r²SCAN": [791, 798, 894], "LAK": [777, 784, 891], "HSE06": [813, 820, 921]}}, {"nucleus": "¹⁷O of atom 149", "neighbours_(and_how_many_O_each_metal_has)": "Ga at 1.91 Å (5 O), Ga at 1.98 Å (4 O), Ga at 1.99 Å (6 O), Zn at 2.31 Å (5 O)", "from_the_defect_Å": 2.92, "in_the_perfect_film": "Ga at 1.91 Å (5 O), Ga at 1.97 Å (6 O), Ga at 2.02 Å (5 O), Zn at 2.17 Å (5 O)", "moved_from_there_Å": 0.08, "spin_in_s,_p_and_d": {"r²SCAN": "0.006 0.050 0.000", "LAK": "0.006 0.053 0.000", "HSE06": "0.006 0.050 0.000"}, "isotropic_coupling_MHz": {"r²SCAN": -50.4, "LAK": -52.3, "HSE06": -49.2}, "principal_values_MHz": {"r²SCAN": [-40.1, -40.1, -70.9], "LAK": [-42.0, -42.1, -72.8], "HSE06": [-38.8, -38.9, -69.8]}}, {"nucleus": "¹⁷O of atom 131", "neighbours_(and_how_many_O_each_metal_has)": "Ga at 1.89 Å (4 O), Ga at 2.00 Å (5 O), Ga at 2.01 Å (4 O), In at 2.43 Å (6 O)", "from_the_defect_Å": 2.69, "in_the_perfect_film": "Ga at 1.88 Å (4 O), Ga at 1.96 Å (5 O), Ga at 2.01 Å (5 O), In at 2.45 Å (6 O)", "moved_from_there_Å": 0.05, "spin_in_s,_p_and_d": {"r²SCAN": "0.009 0.036 0.000", "LAK": "0.009 0.041 0.000", "HSE06": "0.009 0.035 0.000"}, "isotropic_coupling_MHz": {"r²SCAN": -82.4, "LAK": -81.8, "HSE06": -81.3}, "principal_values_MHz": {"r²SCAN": [-75.1, -75.1, -97.0], "LAK": [-74.1, -74.3, -97.1], "HSE06": [-73.8, -74.0, -96.1]}}, {"nucleus": "⁶⁹Ga of atom 57", "neighbours": "O at 1.86, 1.93, 1.94, 2.04 and 2.26 Å; H at 1.85 Å; nearest metal Zn at 2.84 Å", "from_the_defect_Å": 1.85, "in_the_perfect_film": "O at 1.83, 1.87, 1.89, 2.06 and 2.18 Å; nearest metal Zn at 2.79 Å", "moved_from_there_Å": 0.14, "spin_in_s,_p_and_d": {"r²SCAN": "0.016 0.021 0.009", "LAK": "0.016 0.021 0.008", "HSE06": "0.016 0.021 0.009"}, "isotropic_coupling_MHz": {"r²SCAN": 305, "LAK": 292, "HSE06": 299}, "principal_values_MHz": {"r²SCAN": [287, 290, 337], "LAK": [275, 277, 325], "HSE06": [283, 285, 331]}}, {"nucleus": "⁶⁹Ga of atom 42", "neighbours": "O at 1.86, 1.87, 1.90, 2.00 and 2.00 Å; nearest metal Zn at 3.09 Å", "from_the_defect_Å": 4.56, "in_the_perfect_film": "O at 1.86, 1.88, 1.88, 1.96 and 2.02 Å; nearest metal Ga at 3.09 Å", "moved_from_there_Å": 0.02, "spin_in_s,_p_and_d": {"r²SCAN": "0.002 0.001 0.000", "LAK": "0.002 0.001 0.000", "HSE06": "0.002 0.001 0.000"}, "isotropic_coupling_MHz": {"r²SCAN": 48.5, "LAK": 40.6, "HSE06": 37.3}, "principal_values_MHz": {"r²SCAN": [47.1, 47.5, 50.8], "LAK": [39.1, 39.5, 43.1], "HSE06": [35.9, 36.3, 39.6]}}], "ESR_pattern's_standard_deviation_mT": {"whole": {"r²SCAN": 70.8, "LAK": 71.4, "HSE06": 71.2}, "without_the_nucleus_that_adds_most": {"r²SCAN": 36.2, "LAK": 35.2, "HSE06": 36.5}}, "run_times": ["r²SCAN single point with spin, and hyperfine couplings, in VASP (174 atoms): 1,592 s on 16 vCPUs (AMD EPYC).", "LAK single point with spin, and hyperfine couplings, in VASP (174 atoms): 2,689 s on 16 vCPUs (Intel Xeon).", "HSE06 single point with spin, and hyperfine couplings, in VASP (174 atoms): 3,858 s on 32 vCPUs (AMD EPYC)."]}